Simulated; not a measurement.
{"formula": "CuNb3O8", "space_group": "P2_1/c", "property": "relaxed structure and ground state", "method": {"name": "PBE", "program": "VASP 6.6.1", "in_general": "The crystal is relaxed with density functional theory in VASP, a plane-wave PAW code, using PBE, a GGA functional, with spin. DFT starts from a learned potential's guess (PET-MAD or PET-OMat) where that lies near the starting structure, and from the starting structure too where the guess goes far. A few collinear magnetic orders are tried wherever a moment survives, and the relaxation keeps the starting symmetry unless such an order lowers it. All this is at 0 K, for perfectly ordered crystals, without zero-point energy, spin–orbit coupling, a Hubbard U or long-range dispersion forces. VASP gives the energies, forces and stresses, and our own optimiser moves the atoms and the cell, with the stress corrected for the finite cutoff."}, "values": {"volume_Å3_per_atom": 11.93, "density_g_per_cm3": 5.45, "formation_energy_eV_per_atom": -2.338, "band_gap_eV": 0.79, "least_direct_gap_eV": 0.87, "magnetic_order": "none"}, "structure": {"cell": {"a": 7.624, "b": 5.077, "c": 15.473, "beta": 107.07}, "sites": [["Cu", "4e", 0.2367, 0.2427, 0.0788], ["Nb", "4e", 0.0162, 0.7405, 0.1649], ["Nb", "4e", 0.2476, 0.7461, 0.4236], ["Nb", "4e", 0.4932, 0.2356, 0.3331], ["O", "4e", 0.0013, 0.0654, 0.0996], ["O", "4e", 0.0827, 0.5845, 0.7835], ["O", "4e", 0.1472, 0.0704, 0.4513], ["O", "4e", 0.2331, 0.6018, 0.1542], ["O", "4e", 0.2826, 0.0802, 0.8459], ["O", "4e", 0.3478, 0.604, 0.5382], ["O", "4e", 0.4192, 0.0693, 0.2205], ["O", "4e", 0.455, 0.5738, 0.8992]], "relaxed_in": "PBE", "starting_structure": "a calculated one from the Materials Project", "before_relaxation": {"space_group": "P2_1/c", "cell": {"a": 7.662, "b": 5.101, "c": 15.563, "beta": 107.17}, "sites": [["Cu", "4e", 0.2339, 0.2418, 0.0778], ["Nb", "4e", 0.0171, 0.7404, 0.1649], ["Nb", "4e", 0.2486, 0.7458, 0.4241], ["Nb", "4e", 0.492, 0.2355, 0.3327], ["O", "4e", 0.0027, 0.067, 0.0993], ["O", "4e", 0.0844, 0.585, 0.784], ["O", "4e", 0.1484, 0.0722, 0.4522], ["O", "4e", 0.2338, 0.5978, 0.1534], ["O", "4e", 0.2803, 0.0804, 0.8453], ["O", "4e", 0.348, 0.5996, 0.5389], ["O", "4e", 0.4165, 0.0695, 0.2192], ["O", "4e", 0.4578, 0.5749, 0.9]]}}, "notes_on_the_results": {"notes": ["Relaxed CuNb₃O₈: space group P2_1/c, 48 atoms in the primitive cell, 11.93 Å³ per atom, 5.45 g/cm³", "Neighbours: Cu has 6 O at 2.11 to 2.46 Å [CuO₆ octahedron, uneven bonds, angles 75 to 106°]. Nb1 has 6 O (5 at 1.85 to 2.07 and 1 at 2.41 Å) [NbO₆ octahedron, uneven bonds, angles 74 to 105°]. Nb2 and Nb3 have 6 O at 1.86 to 2.33 Å [NbO₆ octahedron, uneven bonds, angles 75 to 107°]. O1 and O3 have 2 Nb at 1.92 to 2.05 Å and 1 Cu at 2.11 to 2.12 Å. O2 and O5 have 3 Nb (2 at 1.92 to 2.11 and 1 at 2.33 to 2.41 Å, the nearest two 134° apart). O4 and O6 have 2 Nb (1 at 1.85 to 1.86 and 1 at 2.15 to 2.16 Å) and 1 Cu at 2.13 to 2.17 Å. O7 and O8 have 2 Nb at 1.87 to 2.08 Å (134 to 137° apart) and 1 Cu at 2.39 to 2.46 Å. The shortest Nb–Nb distance is 3.26 Å and Cu–Nb 3.27 Å.", "Formation energy: −2.338 eV per atom, from fcc Cu (space group Fm-3m), bcc Nb (space group Im-3m) and O₂ molecules.", "Magnetism: no moments. No lower state came from starting with parallel or opposed spins.", "Band gap (PBE): 0.79 eV, indirect, from the zone-boundary point k = (0.5, 0.5, −0.5) to a point near k = (0, 0.29, 0). The least direct gap is 0.87 eV, at a point near k = (0, 0.36, 0). Here k is in the reciprocal axes of the conventional cell."]}, "run_times": {"this_calculation": ["The learned potential PET-MAD, first guess at the structure, which DFT may not use (48 atoms): 20 s on 4 vCPUs (Intel Xeon).", "VASP, PBE single point, 5 runs (48 atoms): from 3.5 min (18 k-points, light settings) to 12 min (48 k-points) on 32 vCPUs, summing to 36 min.", "The learned potential PET-OMat, finite-difference Hessian to precondition DFT's relaxation (48 atoms): 25 s on 4 vCPUs (AMD EPYC).", "VASP, PBE relaxation (48 atoms, 18 k-points, 5 steps): 16 min on 32 vCPUs (AMD EPYC).", "VASP, PBE single point with band energies (48 atoms, 36 k-points, bands at 172 k-points): 34 min on 32 vCPUs (Intel Xeon).", "Together these used 46 vCPU-hours."]}}